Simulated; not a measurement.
{"formula": "Ni2GaAl2", "space_group": "P-3m1", "property": "relaxed structure and formation energy", "method": {"name": "r²SCAN", "program": "dft", "known_error": "On alloys and other crystals with few anions or none in our tests, it missed measured formation enthalpies by 0.05 eV per atom and volumes by 1.5% on average. Its competing phases and elements may have used any of our builds. Put on one zero, their energies agreed within 0.13 meV per atom in nine of ten, but about one magnetic run in fifty ended in another state."}, "notes": ["A learned potential took the relaxation's first steps, and DFT finished it. No distortion of lower symmetry was looked for, except any that an order of spins or orbitals brings, so the crystal may be unstable against one.", "The hull is built from a list of measured and predicted phases of these elements, in the same method. Most of those were relaxed by a learned potential and then loosely by DFT, which in a few left the potential's cell as it was.", "In our tests the cohesive energies of 22 transition metals missed by 0.4 eV per atom on average, and a compound carries its elements' errors in proportion.", "The states at the Fermi level are averaged over about 0.1 eV.", "The formation energy is relative to ferromagnetic fcc Ni, α-Ga and fcc Al.", "Our list of phases has no other structure of this formula, so none was compared."], "values": {"formation_energy_eV_per_atom": -0.563, "energy_above_hull_meV_per_atom": 10, "cohesive_energy_eV_per_atom": 4.43, "band_gap_eV": 0.0, "states_at_fermi_level_per_eV_per_atom": 0.25, "unenhanced_sommerfeld_coefficient_mJ_per_K2_per_mol_of_atoms": 0.59, "density_g_per_cm3": 5.91, "volume_Å3_per_atom": 13.55, "magnetic_order": "none", "dimensions_of_bonding": 3, "is_polar": false, "nearest_neighbours_Å": {"Ni–Ga": 2.42, "Ni–Al": 2.44}, "neighbours": {"Ni": "3 Ga at 2.42 Å, 5 Al (1 at 2.44, 1 at 2.45 and 3 at 2.51 Å) and 3 Ni at 2.73 Å", "Ga": "6 Ni at 2.42 Å and 6 Al at 2.88 Å", "Al": "5 Ni (1 at 2.44, 1 at 2.45 and 3 at 2.51 Å), 3 Al at 2.72 Å and 3 Ga at 2.88 Å"}, "shortest_distances_of_other_pairs_Å": {"Ga–Ga": 4.0}, "lowest_mixture_of_other_formulas": [{"formula": "Ni2Al3", "space_group": "P-3m1", "share_of_atoms": 0.5, "formation_energy_eV_per_atom": -0.64, "structure_is_from": "the Materials Project"}, {"formula": "Ni2Ga2Al", "space_group": "P-3m1", "share_of_atoms": 0.5, "formation_energy_eV_per_atom": -0.506, "structure_is_from": "OQMD"}], "energy_above_that_mixture_meV_per_atom": 10}, "structure": {"cell": {"a": 3.999, "c": 4.891}, "sites": [["Ni", "2d", "1/3", "2/3", 0.1486], ["Ga", "1a", 0, 0, 0], ["Al", "2d", "1/3", "2/3", 0.6479]], "relaxed_in": "r²SCAN", "before_relaxation": {"source": "a calculated one from the Open Quantum Materials Database", "space_group": "P-3m1", "cell": {"a": 4.044, "c": 4.919}, "sites": [["Ni", "2d", "1/3", "2/3", 0.1487], ["Ga", "1a", 0, 0, 0], ["Al", "2d", "1/3", "2/3", 0.6475]]}}, "notes_on_the_results": {"notes": ["The relaxed crystal is itself among the listed phases, one from OQMD.", "No lower state came from starting with parallel spins."]}, "run_times": {"relaxation_and_ground_state": ["The learned potential PET-OMat, first guess at the structure, which DFT may not use (5 atoms): 7 s on 4 vCPUs (AMD EPYC).", "r²SCAN single point, 5 runs (5 atoms): from 7 s (525 k-points, light settings) to 11 s (1,470 k-points) on 4 vCPUs, summing to 45 s.", "r²SCAN relaxation (5 atoms, 486 k-points, 5 steps): 12 s on 4 vCPUs (AMD EPYC).", "r²SCAN relaxation (5 atoms, 1,470 k-points, 5 steps): 9 s on 16 vCPUs (AMD EPYC).", "r²SCAN single point with band energies (5 atoms, 800 k-points, bands at 394 k-points): 12 s on 4 vCPUs (AMD EPYC).", "Together these used 7.5 vCPU-minutes."]}}